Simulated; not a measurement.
{"formula": "Ce2GaNbN5", "space_group": "Cmc2_1", "property": "Bader charges", "method": {"name": "r²SCAN, with Bader's analysis of the density", "program": "our DFT code", "known_error": "In our tests on over 100 crystals, our DFT code's and VASP's mean charges of an element differed by 0.01 e in the median, and by about 0.3 e at most, in perchlorates, where our DFT code's match a calculation with all the electrons."}, "notes": ["Sites are numbered by element in the order of the structure's list, and are given only where an element's atoms differ by 0.05 e or more.", "A Bader charge is not an oxidation state: in a salt it's usually smaller, and in an alloy it also counts how the atoms share the space.", "Our own script averages the atoms' charges, and gives any maximum of the density on a bond between two like atoms of a non-metal or metalloid to those atoms.", "Electrons between the atoms, as in an electride, count as an atom's unless the density has a maximum there.", "The remaining notes are on the crystal's structure and ground state.", "r²SCAN leaves the 4f electron of trivalent Ce at the Fermi level, which can make an insulator a metal. A partly filled 4f shell has several states in r²SCAN, and a calculation can end in one that is up to 0.1 eV per atom above the lowest."], "caution": "The crystal's structure or ground state is in some doubt; see the notes after the results.", "structure": {"cell": {"a": 3.267, "b": 13.656, "c": 10.175}, "sites": [["Ce", "4a", 0, 0.1185, 0], ["Ce", "4a", 0, 0.1314, 0.4203], ["Ga", "4a", 0, 0.4877, 0.2264], ["Nb", "4a", 0, 0.2187, 0.7017], ["N", "4a", 0, 0.0596, 0.6558], ["N", "4a", 0, 0.2846, 0.0598], ["N", "4a", 0, 0.2971, 0.3392], ["N", "4a", 0, 0.3626, 0.6966], ["N", "4a", 0, 0.4974, 0.9178]], "relaxed_in": "r²SCAN", "starting_structure": "a calculated one from the Alexandria database"}, "values": {"mean_charges_e": {"Ce": 1.99, "Ga": 1.6, "Nb": 2.31, "N": -1.58}, "charges_of_unlike_sites_e": {"N1": -1.61, "N2": -1.54, "N3": -1.59, "N4": -1.59, "N5": -1.56}, "mean_basin_volumes_Å3": {"Ce": 15.8, "Ga": 8.9, "Nb": 10.3, "N": 12.5}}, "ground_state": {"method": "r²SCAN", "program": "our DFT code", "energy_above_hull_meV_per_atom": 71, "magnetic_order": "antiferromagnetic", "kind_of_order_is_decided_in_this_method": false}, "notes_on_the_results": {"notes": ["The remaining notes are on the crystal's structure and ground state.", "The magnetic order is undecided, since the lowest states are too close to rank with confidence. DFT often gives a metal weak moments that the real one lacks, so this one's may not be real.", "The pattern of the opposed spins is in doubt, since the order that was lowest in rougher runs seems to lack a change of structure by which the ground state gained."]}, "run_times": {"this_property": ["Our DFT code, r²SCAN single point with Bader charges (72 atoms, 120 k-points, spin-polarised): 2.6 h on 16 vCPUs (Intel Xeon)."]}}